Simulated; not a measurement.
{"formula": "CaSb2O6", "space_group": "P-31m", "property": "point defect", "of": {"defect": "Cl on O's site"}, "method": {"name": "HSE06 supercell at one k-point, with the atoms held where r²SCAN left them after a search in PBEsol, and corrected for its size", "program": "VASP 6.6.1, with our DFT code for the band gap and the permittivities, and pydefect 0.10.1 for the correction"}, "notes": ["Charges from +1 to −1 were calculated, in a supercell of 72 atoms whose images lie 10.1 Å apart. There, at one mean-value k-point, away from Γ, VASP relaxed twelve defect structures with PBEsol, and then, with r²SCAN, the best at each charge that the defect held. A relaxation stops, often at its first step in the second functional, once it is predicted to gain under 4 meV more in the first or 8 meV in the second, and that gain is counted. One that runs out of steps may have up to 50 meV left. The size correction (after Kumagai and Oba) uses a static permittivity of 7.1 to 9.8 by axis.", "VASP then ran HSE06 on three of the defect's structures and on the perfect cell, with the atoms held. Those are the states that were stable in r²SCAN or might become so, and the hybrid hasn't tested any other charge. The valence-band top is the perfect cell's highest level, moved by r²SCAN's step from its k-point to the true top, and the gap of 4.8 eV is HSE06's by our DFT code. These values leave out spin–orbit coupling, which hardly changes the ground state's gap.", "Only the nearest neighbours are listed, so longer bonds may be left out.", "The remaining notes are on the crystal's structure and ground state.", "The gap in r²SCAN is typically 20 to 30% too narrow, by our tests."], "caution": "Some of these results are doubtful; see the notes after them.", "structure": {"cell": {"a": 5.257, "c": 5.032}, "sites": [["Ca", "1a", 0, 0, 0], ["Sb", "2d", "1/3", "2/3", 0.5], ["O", "6k", 0.3682, 0, 0.2832]], "relaxed_in": "r²SCAN", "starting_structure": "a measured one from the Crystallography Open Database"}, "values": {"host_band_gap_eV": 4.78, "stable_charges": null, "transition_levels": [{"charges": "+1/-1", "above_valence_band_eV": null, "below_conduction_band_eV": null}]}, "ground_state": {"method": "r²SCAN", "program": "our DFT code", "energy_above_hull_meV_per_atom": 0, "magnetic_order": "none"}, "notes_on_the_results": {"notes": ["As the Fermi level rises through the gap, the defect's charge seems to go from +1 to −1. (+1/−1) isn't settled: at a charge of 0, the study in r²SCAN, with self-interaction taken out, traps its electron, and the hybrid binds it less than that study does, and by under 0.6 eV if at all, on a structure from that study. Whatever that state's energy, the charges +1 and −1 cross 4.54 eV above the valence-band top and 0.24 eV below the conduction-band bottom, so the donor level is at least that deep. The charge of −1 may not be stable at all, since the state at a charge of 0 may lie lower.", "Counting from the valence-band top, the study from r²SCAN's energies, in the same gap, has (+1/0) at 3.87 eV. That study's energy at a charge of 0 isn't plain r²SCAN's, whose self-interaction tends to spread a carrier. The trapped electron's energy is taken from its orbital, as calculated in the same structure without that carrier. Not all of that study's levels are settled.", "At a charge of +1, it has 2 Sb at 2.47 Å, 1 Ca at 2.65 Å and 6 O at 2.79 to 3.00 Å, where O had 2 Sb at 1.99 Å, 1 Ca at 2.40 Å and 5 O at 2.58 to 2.89 Å, and lies 0.5 Å off the site. At a charge of −1, it has 2 Sb at 2.46 to 2.82 Å, 2 Ca at 2.59 to 3.18 Å and 4 O at 2.68 to 2.82 Å, where O had 2 Sb at 1.99 Å, 1 Ca at 2.40 Å and 2 O at 2.89 Å, and lies 0.8 Å off the site.", "With self-interaction taken out, the study in r²SCAN traps an electron 0.91 eV from the conduction-band bottom, at a charge of 0. Methods can differ by half an eV or more on such a carrier, even on one structure.", "These further numbers aren't settled. A state at a charge of 0 isn't counted, since a carrier is bound less than in r²SCAN with its self-interaction taken out. If it is counted, then by HSE06's own states, at +1, 0 and −1, the metastable (+1/0) lies 0.22 eV below the conduction-band bottom.", "No starting structure put a second electron into the first one's distortion, so a state with two may lie lower than any here, which would deepen its level or add one.", "HSE06 often makes so wide a gap too narrow, by a few tenths of an eV or, in the widest, by over 2 eV, so levels may lie further from one edge or both than is given, and one just inside the true gap may be missed."], "on_the_method": {"known_error": "Twenty donors' levels were 0.13 eV from measured ones on average, but the eight deeper than 0.1 eV were 0.3 off and the worst 1.2."}}, "run_times": {"this_property": ["Our DFT code, r²SCAN single point (9 atoms, 96 k-points): 4 s on 4 vCPUs (AMD EPYC).", "Our DFT code, HSE06 single point with band energies (9 atoms, 4×4×4 k-mesh, bands at 2 k-points): 21 s on 16 vCPUs (AMD EPYC).", "Our DFT code, r²SCAN single point with band energies (9 atoms, 150 k-points, bands at 4 k-points): 7 s on 4 vCPUs (AMD EPYC).", "Our DFT code, r²SCAN DFPT Γ-point phonons, permittivity and Born charges with their ground state (9 atoms, 96 k-points, further k-points of its own for the field's response): 13 s on 16 vCPUs (AMD EPYC).", "pydefect, finite-size charge corrections, 17 runs: 2 to 3 s each on 4 vCPUs (AMD EPYC), summing to 40 s.", "Its runs, timed or not, include those on the perfect crystal, and the semilocal search for the defect's structures."]}}